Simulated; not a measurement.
{"formula": "PbBr2", "space_group": "Pnma", "property": "an insulator's quasiparticle gap, with spin–orbit coupling", "method": {"name": "G₀W₀ with spin–orbit coupling, starting from the crystal as relaxed in r²SCAN+rVV10", "program": "dft", "run_in": "G₀W₀ with spin–orbit coupling", "as_run": ["G₀W₀ from r²SCAN, by the DFT code, on the structure that r²SCAN+rVV10 relaxed in the DFT code, with the screening's full dependence on frequency and without phonons. Each band edge is then moved as spin–orbit coupling moves it in r²SCAN."], "by_quantity": ["band gap, least direct gap: G₀W₀ from r²SCAN, plus r²SCAN's shift by spin–orbit coupling"], "in_general": "One step of many-body perturbation theory corrects the band edges, usually r²SCAN's. With elements beyond Ni, each then moves as spin–orbit coupling moves it in r²SCAN. Excitons and phonons are left out. On 23 heavy-atom crystals it missed measured gaps by 0.2 eV on average and 0.9 at worst, mostly too wide. Beyond those, CsF's was 0.8 too narrow. Copper's filled d levels make gaps about 1 eV too narrow, probably partly because our basis is incomplete. The DFT code calculates the quasiparticle levels, and r²SCAN's with and without the coupling. Our own scripts extrapolate the first in plane waves and k-points, interpolate them onto the crystal's denser bands, and add the coupling's effect.", "caveats": ["No parameter was fitted to measurement, but r²SCAN is G₀W₀'s usual start here because it came nearest to measured gaps in tests, which may have included this crystal."]}, "notes": ["G₀W₀ from r²SCAN, by the DFT code, on the structure that r²SCAN+rVV10 relaxed in the DFT code, with the screening's full dependence on frequency and without phonons. Each band edge is then moved as spin–orbit coupling moves it in r²SCAN."], "caution": "Some of these results are doubtful; see the notes after them.", "values": {"band_gap_by_G₀W₀_plus_r²SCAN's_shift_by_spin–orbit_coupling_in_eV": 4.01, "least_direct_gap_by_G₀W₀_plus_r²SCAN's_shift_by_spin–orbit_coupling_in_eV": 4.13, "excess_of_the_least_direct_gap_over_the_band_gap_by_G₀W₀_plus_r²SCAN's_shift_by_spin–orbit_coupling_in_eV": 0.11}, "structure": {"cell": {"a": 8.004, "b": 4.725, "c": 9.581}, "sites": [["Pb", "4c", 0.2344, 0.25, 0.0895], ["Br", "4c", 0.0172, 0.25, 0.8384], ["Br", "4c", 0.1419, 0.25, 0.4206]], "relaxed_in": "r²SCAN+rVV10", "starting_structure": "a measured one from the Crystallography Open Database"}, "notes_on_the_results": {"notes": ["Band gap in G₀W₀, with spin–orbit coupling: 4.01 eV, indirect, from a point near k = (0, 0.32, 0) to a point near k = (0.37, 0, 0.37). The least direct gap is 4.13 eV, at a point near k = (0.37, 0, 0.37). Here k is in the reciprocal axes of the conventional cell. Without the coupling the band gap is 4.66 eV. The steps and the error that follow are of that gap.", "In r²SCAN without rVV10, G₀W₀'s two edge states lie 3.58 eV apart. With bare exact exchange in place of r²SCAN's exchange and correlation they would lie 10.0 eV apart, so screening takes back 5.4 eV. The quasiparticles' weights Z are 0.77 at the top and 0.81 at the bottom.", "Convergence: 16 k-points, with the screening and the empty bands cut off at 100 eV, give an unconverged 4.41 eV. Extrapolating the mesh, from 8 and 16 points, changes that by −0.03 eV. Extrapolating the basis, by runs with harder PAW files and cutoffs of up to 260 eV on a coarser mesh, and by a remainder that is fitted to higher cutoffs in small cells, changes it by +0.28 eV. An edge lies between the mesh's points, where the correction is interpolated. The numerical error is about ±0.07 eV, mostly from the basis."], "on_the_method": {"caveats": ["An edge lies between the mesh's points, where the correction is interpolated. The numerical error is about ±0.07 eV, mostly from the basis."], "uncertainty_of_the_calculation": {"band gap": "0.07 eV"}}}, "run_times": {"this_calculation": ["G₀W₀@r²SCAN quasiparticle energies with their ground state, 4 runs (12 atoms): from 63 s (2 k-points, 879 bands, 100 eV screening cutoff) to 24 min (2 k-points, 1,856 bands, 165 eV screening cutoff) on 4 vCPUs (AMD EPYC), summing to 33 min.", "G₀W₀@r²SCAN quasiparticle energies with their ground state, 2 runs (12 atoms): 7.9 min (16 k-points, 879 bands, 100 eV screening cutoff) and 35 min (2 k-points, 3,561 bands, 260 eV screening cutoff) on 16 vCPUs (Intel Xeon).", "r²SCAN+rVV10 single point with band energies, 2 runs (12 atoms, 45 k-points): 8 s (bands at 2 k-points) and 8 s (bands at 5 k-points) on 4 vCPUs (AMD EPYC).", "r²SCAN single point, 2 runs (12 atoms): 7 s (45 k-points) and 12 s (108 k-points) on 4 vCPUs (AMD EPYC).", "r²SCAN single point with band energies, 3 runs (12 atoms, 45 k-points): from 7 s (bands at 56 k-points) to 13 s (bands at 77 k-points) on 16 vCPUs, summing to 29 s.", "r²SCAN single point with band energies, 2 runs (12 atoms, 45 k-points): 5 s (bands at 4 k-points) and 11 s (bands at 30 k-points) on 4 vCPUs (AMD EPYC).", "r²SCAN+SOC single point with band energies (12 atoms, 45 k-points, with a search for the band edges over many further k-points): 6.2 min on 16 vCPUs (Intel Xeon).", "Together these used 16 vCPU-hours."]}}